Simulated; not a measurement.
{"formula": "LiVO2(TeO3)", "space_group": "P2_12_12_1", "property": "point defect", "of": {"defect": "V vacancy"}, "method": {"name": "HSE06 supercell at one k-point, with the atoms held where r²SCAN left them after a search in PBEsol, and corrected for its size", "program": "VASP 6.6.1, with our DFT code for the band gap and the permittivities, and pydefect 0.10.1 for the correction"}, "notes": ["Charges from +3 to −5 were calculated, in a supercell of 64 atoms whose images lie 9.8 Å apart. There, at one mean-value k-point, away from Γ, VASP relaxed 79 defect structures with PBEsol, and then, with r²SCAN, the best at each charge that the defect held. A relaxation stops, often at its first step in the second functional, once it is predicted to gain under 4 meV more in the first or 8 meV in the second, and that gain is counted. One that runs out of steps may have up to 50 meV left. The size correction (after Kumagai and Oba) uses a static permittivity of 11 to 21 by axis.", "Each charge's spin was chosen at a k-point that splits degenerate levels, and in PBEsol unless another came close there, so a higher one may be the true one. Only the nearest neighbours are listed, so longer bonds may be left out.", "The remaining notes are on the crystal's structure and ground state.", "In a chromate or an alkali metal's vanadate, the gap in r²SCAN can be too wide, as four were by 15 to 23% in our tests."], "caution": "Some of these results are doubtful; see the notes after them.", "structure": {"cell": {"a": 5.132, "b": 8.331, "c": 9.577}, "sites": [["Li", "4a", 0.037, 0.1195, 0.0262], ["V", "4a", 0.0419, 0.4767, 0.1482], ["Te", "4a", 0.037, 0.1845, 0.6466], ["O", "4a", 0.1589, 0.508, 0.3094], ["O", "4a", 0.1647, 0.0238, 0.5312], ["O", "4a", 0.1843, 0.6758, 0.0811], ["O", "4a", 0.2156, 0.1006, 0.8077], ["O", "4a", 0.2124, 0.3244, 0.0897]], "relaxed_in": "r²SCAN", "starting_structure": "a calculated one from the Materials Project"}, "values": {"host_band_gap_eV": 4.02, "stable_charges": null, "transition_levels": [{"charges": "+3/+2", "above_valence_band_eV": null, "below_conduction_band_eV": null}, {"charges": "+2/0", "above_valence_band_eV": null, "below_conduction_band_eV": null}, {"charges": "0/-1", "above_valence_band_eV": 1.64, "below_conduction_band_eV": 2.38}, {"charges": "-1/-3", "above_valence_band_eV": 2.29, "below_conduction_band_eV": 1.73}, {"charges": "-3/-5", "above_valence_band_eV": 3.13, "below_conduction_band_eV": 0.89}]}, "ground_state": {"method": "r²SCAN", "program": "our DFT code", "energy_above_hull_meV_per_atom": 0, "magnetic_order": "none"}, "notes_on_the_results": {"notes": ["VASP then ran HSE06 on ten of the defect's structures and on the perfect cell, with the atoms held. Those are the states that were stable in r²SCAN or might become so, and the hybrid hasn't tested any other charge. The valence-band top is the perfect cell's highest level, moved by r²SCAN's step from its k-point to the true top, and the gap of 4.0 eV is HSE06's by our DFT code. These values leave out spin–orbit coupling, which hardly changes the ground state's gap.", "The study in r²SCAN has these doubts. At a charge of +2, but for the move of the valence-band top to HSE06's, holes are bound hardly more deeply than in the perfect crystal, if at all, and may lie on the host. So that charge isn't counted. The closed shell at a charge of +1 came out unstable beside a stable open one, from whose structure it wasn't started. So a lower form or spin of it may have been missed, and its energy and levels aren't settled. Whether a charge more positive than +1 is stable isn't known, since that turns on an energy that this method can't give. The hybrid ran only on its structures, so a level beside a charge of +2 and +1 isn't settled here either.", "As the Fermi level rises through the gap, the defect's charge seems to go from +3 to +2, then 0, then −1, then −3, then −5. (+3/+2) isn't settled, and came out 1.30 eV above the valence-band top and 2.72 eV below the conduction-band bottom. (+2/0) isn't settled, and came out 1.38 eV above the valence-band top and 2.64 eV below the conduction-band bottom. It takes more than one electron at once (negative U), and there the charge +1 lies 0.56 eV higher. (0/−1) lies 1.64 eV above the valence-band top and 2.38 eV below the conduction-band bottom. (−1/−3) lies 2.29 eV above the valence-band top and 1.73 eV below the conduction-band bottom. It takes more than one electron at once (negative U), and there the charge −2 lies 0.51 eV higher. (−3/−5) lies 3.13 eV above the valence-band top and 0.89 eV below the conduction-band bottom. It takes more than one electron at once (negative U), and there the charge −4 lies 0.59 eV higher.", "Counting from the valence-band top, the study from r²SCAN's energies, in the same gap, has (+3/+2) at 1.21 eV; (+2/0) at 1.31 eV; (0/−1) at 1.49 eV; (−1/−3) at 2.04 eV; (−3/−5) at 3.04 eV. Not all of that study's levels are settled.", "At a charge of −5, one Te atom nearby moves 1.0 Å towards the site, and then has 3 O at 1.81 to 1.97 Å. At a charge of −3, one O atom nearby moves 2.1 Å away from the site, and then has 1 Te at 1.83 Å and 1 Li at 2.03 Å. At a charge of −1, with two unpaired electrons and 93% of the atoms' spin on two O, one O atom nearby moves 1.6 Å, into the empty site, and then has 1 O at 1.23 Å. At a charge of 0, with one unpaired electron and 96% of the atoms' spin on three O, one O atom nearby moves 1.7 Å, into the empty site, and then has 2 O at 1.33 to 1.39 Å. At a charge of +2, with one unpaired electron and 95% of the atoms' spin on three O, one O atom nearby moves 1.7 Å, into the empty site, and then has 2 O at 1.34 to 1.38 Å.", "At a charge of −5, HSE06 leaves a force of 1.2 eV/Å, net of any in the perfect cell, on an atom, so that state might gain up to some tenths of an eV by relaxing.", "At a charge of +3, −3 and −5 at least one starting structure didn't settle, or rearranged the whole cell, and is left out. At a charge of −3 or above, the vacancy's holes can bond the anions around it in many ways. So further starting structures brought those anions together, or moved one towards the empty site. The most promising new structures, if any, were also relaxed in r²SCAN, and count where it finds them clearly lower. A still lower one isn't ruled out. At a charge of −5 the correction for the cell's size is 3.4 eV. It takes the charge as a point, and hasn't been tested here at so high a charge, so what rests on that state is less sure than usual.", "In the study in r²SCAN, the last electron at a charge of −5 is bound hardly more deeply, if at all, than one that traps itself in the perfect crystal, which gains 1.10 eV with its self-interaction avoided. So it may belong or pass to the host, and that charge may not be stable. In such a compound of V, HSE06's gap may be too wide as well as too narrow, and the levels' depths err with it.", "The remaining notes are on the crystal's structure and ground state.", "Learned potentials relaxed some other structures of this formula and put them higher, and DFT didn't calculate them, so one may still be lower."], "on_the_method": {"known_error": "This sort of defect wasn't checked systematically, but donors' levels deeper than 0.1 eV were 0.3 eV from measured ones on average, and anion vacancies' 0.5 eV."}}, "run_times": {"this_property": ["Our DFT code, r²SCAN single point (32 atoms, 24 k-points): 14 s on 4 vCPUs (Intel Xeon).", "Our DFT code, HSE06 single point (32 atoms, 45 k-points): 3.2 min on 16 vCPUs (Intel Xeon).", "Our DFT code, r²SCAN single point with band energies (32 atoms, 54 k-points, bands at 4 k-points): 7 s on 16 vCPUs (AMD EPYC).", "Our DFT code, r²SCAN DFPT Γ-point phonons, permittivity and Born charges with their ground state (32 atoms, 24 k-points, further k-points of its own for the field's response): 2.3 min on 16 vCPUs (Intel Xeon).", "pydefect, finite-size charge corrections, 110 runs: 1 to 4 s each on 4 vCPUs, summing to 4.5 min.", "Its runs, timed or not, include those on the perfect crystal, and the semilocal search for the defect's structures."]}}